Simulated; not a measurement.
{"formula": "YRuSi", "space_group": "Pnma", "property": "vacancy", "of": {"defect": "Y vacancy", "charge": 0}, "method": {"name": "r²SCAN supercell, relaxed in a fixed cell", "program": "dft", "known_error": "In 25 pure metals the vacancy's energy was 0.3 eV from the measured one on average and up to 1.1 eV off; no alloy or metallic compound was checked, and of magnetic compounds only two oxides, whose O vacancies were 0.3 and 0.9 eV too high."}, "notes": ["It is in a supercell of 48 atoms that repeats every 10.0 Å.", "In the compound the chemical potential of Y is at most its element's, and wherever it is lower, the vacancy costs less by as much.", "The remaining notes are on the crystal's structure and ground state.", "A real form can lie above another if it is made at high pressure or temperature. DFT can also misrank two forms, as r²SCAN puts rutile above anatase, and hcp Co above bcc."], "caution": "The crystal's structure or ground state is in some doubt; see the notes after the results.", "values": {"formation_energy_with_its_atom_put_in_its_element_eV": 3.52, "the_same_with_no_atom_moved_eV": 3.82, "element_as": "hcp Y (space group P6_3/mmc, ferromagnetic in r²SCAN, unlike the real metal; the moments lower that metal by about 40 meV per Y atom)", "change_of_net_moment_muB": 0.0}, "structure": {"cell": {"a": 6.997, "b": 4.322, "c": 7.084}, "sites": [["Y", "4c", 0.0138, 0.25, 0.1871], ["Ru", "4c", 0.3477, 0.25, 0.9329], ["Si", "4c", 0.1942, 0.25, 0.6054]], "relaxed_in": "r²SCAN", "starting_structure": "a calculated one from the Materials Project"}, "ground_state": {"method": "r²SCAN", "program": "dft", "energy_above_hull_meV_per_atom": 20, "magnetic_order": "none"}, "notes_on_the_results": {"notes": ["Relaxing moves the nearest atoms: 6 Ru by between 0.14 Å inwards and 0.04 Å outwards; 6 Si by under 0.01 Å on average; 2 Y by 0.16 Å inwards.", "A learned potential (PET-OMat) gave DFT its first guess, and found no other low minimum by pushing the atoms around this vacancy.", "The remaining notes are on the crystal's structure and ground state.", "The crystal lies 20 meV per atom above another structure of this formula, one built by analogy with a form of GdRuSi, in space group P4/nmm."]}, "run_times": {"this_property": ["The learned potential PET-OMat, relaxations of a supercell with a vacancy (47 atoms, 1 defect position): 21 s on 16 vCPUs (Intel Xeon).", "r²SCAN relaxation in a fixed cell, 2 runs (16 k-points): 29 s (47 atoms, 5 steps) and 31 s (48 atoms, 4 steps) on 16 vCPUs (AMD EPYC).", "r²SCAN single point, 5 runs: from 14 s (12 atoms, 864 k-points) to 2.3 min (47 atoms, 6×6×6 k-mesh) on 16 vCPUs (AMD EPYC), summing to 4.2 min.", "r²SCAN single point (12 atoms, 64 k-points): 11 s on 4 vCPUs (AMD EPYC).", "Together these used 90 vCPU-minutes.", "Its runs, timed or not, include those on the perfect crystal, but not any shared ones behind its element's energy."]}}